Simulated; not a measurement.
{"formula": "CsCaUBr6", "space_group": "P-31c", "property": "orbital make-up of the electronic states", "method": {"name": "r²SCAN+U (U = 1 eV on uranium), with Löwdin's projections of the states", "program": "dft", "known_error": "We haven't tested it with a U on an f shell, and without a U another choice of orbitals often changes a share by 10 to 60% of itself, and typically moves a centre by 0.1 eV, or by 0.3 for an early metal's d and 0.7 for a metal's p."}, "notes": ["The DFT code projects the states on free atoms' orbitals, made orthogonal by Löwdin's method, and our own script averages over energy, so counts and shares are approximate.", "A shell's centre is the mean energy of the middle 80% of its filled states, over all its element's atoms, and its marks are the means around their 10% and 90% points. Its count includes its share of the bonds, so a formally empty shell has one too.", "Energies are from the valence-band top, and states are counted down to −12 eV, or −17 for Cs 5p, U 6d and Br 4p. A shell may have gaps between its marks, so its centre is a mean and needn't be a level. Weight in a distant band can pull a mark far out, and the centre too.", "The U lowers the filled states of the shell that it acts on and raises the empty ones, so these figures depend on its size.", "In reality the 5f states of U are much changed by spin–orbit coupling and by correlation, which are left out, so their figures are only a rough guide.", "The shares of the highest filled and the lowest empty state are means over any states that are degenerate with them. Those within 0.3 eV can differ, since a flatter band nearby can outweigh that state.", "The rest of the states lies in shells that aren't named, such as most elements' outer s, or in no orbital, as between the atoms. Most metals' empty p shells aren't projected on, so their neighbours' counts and shares take in part of that weight.", "The empty d shell of Ca is projected on for the shares, and not for the counts.", "The empty d shell of Cs isn't projected on, so the other atoms' shares take in part of that weight.", "The d shells of Ca and U are wide enough to take in part of the neighbours' states, so their weight in the filled states can be too high.", "These states are calculated without spin–orbit coupling, which would split Br 4p and Cs 5p.", "The remaining notes are on the crystal's structure and ground state.", "The ground state's moments on uranium are the spins alone, without the orbital moments that spin–orbit coupling brings. The real moments on uranium, and their order, may be quite different, or they may vanish.", "In our tests on UO₂, CeO₂ and CeF₃, the gap in r²SCAN+U was about 1 to 3 eV too narrow (against the measured gaps in Chen and Kaltsoyannis, J. Phys. Chem. C 126, 11426, 2022; Lukens et al., Chemical Science, 2023; and Itoh et al., Journal of Luminescence, 2009).", "With spin–orbit coupling a gap in r²SCAN+U is usually too narrow, so it needn't be nearer the real one than the gap without.", "r²SCAN+U can choose the wrong magnetic order, or give one to a crystal that really has none."], "caution": "The crystal's structure or ground state is in some doubt; see the notes after the results.", "structure": {"cell": {"a": 7.603, "c": 15.798}, "sites": [["Cs", "2b", 0, 0, 0], ["Ca", "2c", "1/3", "2/3", 0.25], ["U", "2d", "2/3", "1/3", 0.25], ["Br", "12i", 0.0029, 0.3774, 0.1441]], "relaxed_in": "r²SCAN+U (U = 1 eV on uranium)", "starting_structure": "a calculated one from the Alexandria database"}, "values": {"filled_shells": {"Cs 5p": {"electrons_per_atom": 6.0, "centre_eV": -8.73, "lower_mark_eV": -8.7, "upper_mark_eV": -8.7}, "U 6d": {"electrons_per_atom": 1.7, "centre_eV": null, "lower_mark_eV": null, "upper_mark_eV": -3.2}, "U 5f": {"electrons_per_atom": 3.2, "centre_eV": -0.07, "lower_mark_eV": -1.7, "upper_mark_eV": 0.0}, "Br 4p": {"electrons_per_atom": 5.5, "centre_eV": -3.28, "lower_mark_eV": -4.1, "upper_mark_eV": -2.7}}, "shares_within_0.3_eV_of_the_valence_band_top_percent": {"U 5f": 95, "Br 4p": 4}, "shares_within_0.3_eV_of_the_conduction_band_bottom_percent": {"U 5f": 78, "U 6d": 10, "Ca 3d": 4, "Br 4p": 4, "the rest": 3}, "shares_of_the_highest_filled_state_percent": {"U 5f": 95, "Br 4p": 5}, "shares_of_the_lowest_empty_state_percent": {"U 5f": 62, "U 6d": 21, "Ca 3d": 10, "Br 4p": 3, "the rest": 5}, "other_spins_edge_below_the_valence_band_top_eV": 2.59, "other_spins_edge_above_the_conduction_band_bottom_eV": 0.51, "top_and_bottom_have_opposite_spins": false}, "ground_state": {"method": "r²SCAN+U", "program": "dft", "energy_above_hull_meV_per_atom": 22, "magnetic_order": "ferromagnetic", "kind_of_order_is_decided_in_this_method": false}, "notes_on_the_results": {"notes": ["Part of U 6d lies far down, among the s bands, which pull its lower mark down to −15.5 eV, and can pull its centre too, which comes out at −5.33 eV, so neither is given as a value.", "The highest energy at which Cs 5p holds most of the states is −8.65 eV, and the next band begins 4.15 eV above that.", "The remaining notes are on the crystal's structure and ground state.", "The magnetic order is undecided, since the lowest states are too close to rank with confidence. The spins lie 7.6 Å or more apart and hardly couple, so they would be paramagnetic at all but the lowest temperatures.", "The electrons with a U may settle in several states, and this is the lowest that a search found in this cell."]}, "run_times": {"this_property": ["r²SCAN+U single point with density of states, 2 runs (18 atoms, 48 k-points, 324-point k-mesh for the density of states, spin-polarised): 1.9 to 2.0 min each on 16 vCPUs (Intel Xeon).", "Of these, the runs added for the analysis of the shells (methods run: r²SCAN+U) used 31 vCPU-minutes.", "Of these, the runs added for the analysis of the band edges (methods run: r²SCAN+U) used 31 vCPU-minutes.", "A calculation may also rest on runs that weren't added for it."]}}